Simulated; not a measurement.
{"formula": "CuZnGaSe3", "space_group": "Cm", "property": "point defect", "of": {"defect": "Cr on Zn's site"}, "method": {"name": "HSE06 supercell at one k-point, with the atoms held where r²SCAN left them after a search in PBEsol, and corrected for its size", "program": "VASP 6.6.1, with our DFT code for the band gap and the permittivities, and pydefect 0.10.1 for the correction", "known_error": "Twelve levels of V to Ni in five semiconductors, none an oxide or halide, lay 0.2 eV too near the valence band on average and up to 0.75."}, "notes": ["Charges from +4 to −4 were calculated, in a supercell of 48 atoms whose images lie 9.7 Å apart. There, at one mean-value k-point, away from Γ, VASP relaxed 51 defect structures with PBEsol, and then, with r²SCAN, the best at each charge that the defect held. A relaxation stops, often at its first step in the second functional, once it is predicted to gain under 4 meV more in the first or 8 meV in the second, and that gain is counted. One that runs out of steps may have up to 50 meV left. The size correction (after Kumagai and Oba) uses a static permittivity of 10.3 to 10.9 by axis, from our DFT code's perturbation theory with r²SCAN. That functional gives this crystal a direct gap of only 0.43 eV, so the permittivity is a rough one, from a coarse k-mesh that avoids the points of high symmetry.", "VASP then ran HSE06 on five of the defect's structures and on the perfect cell, with the atoms held. Those are the states that were stable in r²SCAN or might become so, with any other spin that lay lowest in PBEsol but that neither of the two could hold, and the hybrid hasn't tested any other charge. The valence-band top is the perfect cell's highest level, moved by r²SCAN's step from its k-point to the true top, and the gap of 1.2 eV is HSE06's by our DFT code.", "Where Cr has a partly filled d or f shell, its levels are less sure, since its structures and spins come from semilocal functionals, and a hybrid too can misplace such a shell.", "Only the nearest neighbours are listed, so longer bonds may be left out.", "The remaining notes are on the crystal's structure and ground state.", "r²SCAN puts Cu's and Ag's filled d levels too high, so such a compound's gap is typically 0.6 to 1.1 eV too narrow, and can close."], "structure": {"cell": {"a": 13.153, "b": 3.971, "c": 5.63, "beta": 115.33}, "sites": [["Cu", "2a", 0, 0, 0], ["Zn", "2a", 0.3358, 0, 0.3422], ["Ga", "2a", 0.6635, 0, 0.6838], ["Se", "2a", 0.1636, 0, 0.4212], ["Se", "2a", 0.4996, 0, 0.763], ["Se", "2a", 0.8347, 0, 0.0857]], "relaxed_in": "r²SCAN", "starting_structure": "a calculated one from the Materials Project"}, "values": {"host_band_gap_eV": 1.19, "stable_charges": [0], "transition_levels": []}, "ground_state": {"method": "r²SCAN", "program": "our DFT code", "energy_above_hull_meV_per_atom": 15, "magnetic_order": "none"}, "notes_on_the_results": {"notes": ["The defect is neutral at every Fermi level, with no level found in the gap. No positive state was found to be stable in the gap (though the crossing (+1/0) lies only 0.19 eV inside the valence band). No negative state was found to be stable in the gap (though the crossing (0/−1) lies only 0.04 eV inside the conduction band).", "Counting from the valence-band top, the study from r²SCAN's energies, in the same gap, has (+1/0) at 0.27 eV; (0/−1) at 1.12 eV.", "At a charge of 0, with four unpaired electrons and 94% of the atoms' spin on one Cr, it has 4 Se at 2.47 to 2.57 Å, where Zn had 4 Se at 2.43 to 2.49 Å.", "In HSE06 some of the charge is in a band at a charge of +4 and −2, so those are left out."]}, "run_times": {"this_property": ["Our DFT code, r²SCAN single point (6 atoms, 64 k-points): 9 s on 4 vCPUs (AMD EPYC).", "Our DFT code, HSE06 single point with band energies (6 atoms, 135 k-points, bands at 3 k-points): 2.0 min on 16 vCPUs (AMD EPYC).", "Our DFT code, r²SCAN single point with band energies (6 atoms, 135 k-points, bands at 4 k-points): 13 s on 4 vCPUs (AMD EPYC).", "Our DFT code, r²SCAN DFPT permittivity and Born charges with their ground state (6 atoms, 72 k-points): 1.7 min on 16 vCPUs (AMD EPYC).", "Our DFT code, r²SCAN DFPT Γ-point phonons with their ground state (6 atoms, 72 k-points): 6.8 min on 16 vCPUs (AMD EPYC).", "pydefect, finite-size charge corrections, 57 runs: 2 to 4 s each on 4 vCPUs, summing to 2.2 min.", "Its runs, timed or not, include those on the perfect crystal, and the semilocal search for the defect's structures."]}}